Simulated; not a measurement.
{"subject": "A step of wet etching: the Si–Si bond of SiH₂(OH)–Si(GeH₃)₃, attacked in water by HF₂⁻, with 3 further water molecules", "context": "The cluster is a free molecule that stands for one site of SiGe, with no lattice to hold it. The etchant is met in buffered and dilute HF. Clusters and etchants are crossed systematically, so this needn't be a workable etch, and one step's rate isn't a film's etch rate.", "cluster_smiles": "O[SiH2:1][Si:2]([GeH3])([GeH3])[GeH3]", "etchant_smiles": "[F-:3].F", "numbered_atoms": "1 is the centre, 2 leaves it, and 3 or an atom like it attacks. Protons on N, O, S and halogens are free to move, so the names are of the starting forms.", "total_charge": -1, "method": {"search": "A learned potential (OrbMol-v2), with a correction for the solvent that we fitted to DFT, searched at random for the complexes, intermediates and saddles, with protons passing directly or by way of the other molecules. It kept only paths on which the named etchant breaks the named bond, though a water may bind the centre too, and which leave the cluster's other bonds whole. So an attack by another of the molecules, on another bond or on a capping group may be faster. Most of that search ran on a quicker network that we taught to copy the potential, which then refined the lowest. All structures are closed shells, so no path by way of radicals, or of the solid's own electrons and holes, was searched.", "structures_and_vibrations": "B3LYP-D4 in PySCF, in a C-PCM continuum of water with SMD's radii (but at least 2 Å for metals), then converged the lowest candidates, followed each saddle downhill to both its ends by relaxations in short steps, and gave the vibrations, by differences of its forces. Its basis is def2-SVP on H to F, and def2-TZVP on heavier atoms without the main groups' f functions, with diffuse functions on N, chalcogens and halogens. Every structure, vibration and energy here is from DFT or beyond. ", "energies": "Final energies are single points by PySCF, in the def2-TZVPD basis with density fitting, in SMD's continuum of water at 25 °C, with SMD18's radii for Br and I and at least 2 Å for each metal. Elements past Kr have def2's scalar-relativistic core potentials, and there is no other relativity, no spin–orbit coupling and no counterpoise correction. The second continuum is C-PCM, with 1.2 times the van der Waals radii (1.32 Å for H, and at least 2.4 Å for metals) and no surface tensions. The values in a vacuum are on the same structures. There most ions with two or more negative charges don't bind their last electrons, which only the basis holds in. CCSD(T) is a composite estimate of its basis limit in a vacuum, with ωB97M-V's solvation energy added: Hartree–Fock in quadruple zeta, MP2's correlation extrapolated from triple and quadruple zeta (both by PySCF), and Psi4's DLPNO-CCSD(T) less its local MP2 in triple zeta, with its normal cut-offs, but for a tight one on pairs and looser ones on triples. The bases are jun-cc-pV(n+d)Z for H, B to F and Al to Cl, cc-pwCVnZ for the d block, and aug-cc-pwCVnZ less its highest diffuse shell for the heavier p block, with core potentials from Cu on. The d block's outer cores and the heavier p block's d shells are correlated, and other cores are frozen. On 14 small reactions of ours, the local approximation was 0.014 eV (0.6% of their mean size) from canonical CCSD(T) on average, and at most 0.04 eV (3%), and bound every complex a little too weakly.", "charges_and_bond_orders": "Charges, Wiberg's bond orders (both in intrinsic atomic orbitals) and frontier levels are ωB97M-V's in SMD. Atoms are numbered by their lines in that point's own structure, and angles are in degrees.", "free_energies": "A free energy adds to each method's energy the zero-point and thermal terms of a rigid rotor and harmonic oscillator, with Grimme's free-rotor entropy for soft modes, at 1 mol/L. Each state is the lowest arrangement that was found for it, with no symmetry number or entropy of conformers, so values are for one bond. Changes of conformer and of hydrogen bonds, the moves of protons away from an intermediate's centre or within the reactants' and products' complexes, and a metal's uptake of water are all taken to be fast.", "barriers_and_rates": "The barrier is the largest rise in free energy along the path, from the separate reactants, their complex, or any intermediate that is reached before that rise's top. B3LYP-D4, with estimated thermal terms, judges which minima off the path are so reached. But where such a minimum seemed deep enough to raise the barrier, and its way in lay within about 30 kJ/mol of that top, ωB97M-V at 25 °C settles it for all methods. Every method's barrier is along the path that is lowest by ωB97M-V, which needn't be its own lowest. Rates are Eyring's, with no tunnelling or recrossing. The continuum is that of pure water at 25 °C at every temperature, which is a rough stand-in for a hot or concentrated bath, and its own entropy is counted in the energy. Bringing molecules together costs a gas's entropy here, so a barrier from the separate reactants probably grows too fast with temperature, by roughly 15 kJ/mol in 100 K, and these rates give no reliable activation energy."}, "known_errors": "These calculations missed their check against measurements, in every method. On 31 measured rates of molecules in water, ωB97M-V's barriers are 13 kJ/mol (17%) off on average, which is over a hundredfold in rate. It orders 49 of 53 clearly different pairs of molecules' rates rightly, but its differences are about as far off as the measured ones are large. Against 19 etch rates of Si, Ge and their compounds, each taken as one site's barrier, it's 27 kJ/mol (30%) off, and orders only 16 of 21 clear pairs rightly, so it doesn't predict selectivities. Its 22 activation energies are 30 kJ/mol (51%) too low on average. No molecule tested an oxidation, fluoride's attack on Si, or any bond of Si or Ge but Si–O, and nothing tested HfO₂, ZrO₂, a low-k film or any III–V compound but AlN. For Si–Si and Si–H bonds, ωB97M-V's barriers are 4 kJ/mol (5%) off on average against five etch rates of silicon, in baths with no oxidant. In our own tests, three new searches in place of the one, with an earlier and less thorough way of following them up, moved 102 barriers by 4 kJ/mol (6%) on average, 13 of them by over 10, and by at most 26. Converging and vibrating the structures again in a triple-zeta basis on every atom moved 21 smaller cases' barriers by 1.2 kJ/mol (1.4%) on average, and by at most 4. The forces leave out the grid's response. Adding it, on a finer grid, moved 34 structures' free energies by 0.3 kJ/mol on average (0.4% of a typical barrier), and by at most 3.", "separate_reactants": {"about": "The zero of every level is the cluster alone at 1 mol/L, and the etchant together with its waters at 1 mol/L, each in the continuum. The etchant's waters are arranged as in a further search, for forms with fewer hydrogen bonds, whose softer vibrations lower the free energy. ", "cluster": {"centre": "Si2", "centre's_charge": 0.9, "centre's_neighbours": [{"atoms": "Si2–Si3", "group": "Si(Ge)(Ge)(Ge), which leaves", "length_ang": 2.341, "bond_order": 0.95, "charge": -0.11}, {"atoms": "Si2–O1", "group": "OH", "length_ang": 1.671, "bond_order": 0.75, "charge": -0.91, "hydrogen_bonds_accepted": 0, "angle_from_the_leaving_atom": 112}, {"atoms": "Si2–H8", "group": "H", "length_ang": 1.484, "bond_order": 0.93, "charge": -0.15, "angle_from_the_leaving_atom": 112}, {"atoms": "Si2–H9", "group": "H", "length_ang": 1.49, "bond_order": 0.9, "charge": -0.17, "angle_from_the_leaving_atom": 110}], "highest_filled_eV": -9.312, "lowest_empty_eV": 0.725, "imaginary_modes_counted_as_real_per_cm": ["11i"]}, "etchant_with_its_waters": {"molecules": "HF₂⁻ + 3 H₂O", "highest_filled_eV": -11.33, "imaginary_modes_counted_as_real_per_cm": ["52i"]}}, "mechanism": "associative: the centre takes a new group, and the bond breaks afterwards", "lowest_path_found": [{"point": "the reactants' complex", "molecules": "Ge₃Si₂H₁₂O + HF₂⁻ + 3 H₂O", "free_energy_at_25_C_kJ_per_mol": {"ωB97M-V": 34.9, "PBE0-D3(BJ)": 28.7, "r²SCAN-D4": 24.3, "LC-ωPBE-D3(BJ)": 38.0, "ωB97M-V in C-PCM": 28.0}, "energy_without_thermal_terms_by_ωB97M-V_kJ_per_mol": -41.3, "centre": "Si2", "centre's_charge": 0.9, "centre's_neighbours": [{"atoms": "Si2–Si3", "group": "Si(Ge)(Ge)(Ge), which leaves", "length_ang": 2.342, "bond_order": 0.94, "charge": -0.11}, {"atoms": "Si2–O1", "group": "OH", "length_ang": 1.658, "bond_order": 0.76, "charge": -0.91, "hydrogen_bonds_accepted": 1, "angle_from_the_leaving_atom": 113}, {"atoms": "Si2–H13", "group": "H", "length_ang": 1.491, "bond_order": 0.9, "charge": -0.17, "angle_from_the_leaving_atom": 109}, {"atoms": "Si2–H14", "group": "H", "length_ang": 1.486, "bond_order": 0.93, "charge": -0.16, "angle_from_the_leaving_atom": 110}]}, {"point": "saddle 1", "what": "Between the two ends of its descents, Si2–F7 forms.", "unstable_mode_per_cm": "134i", "that_mode_mostly_changes": ["Si2–F7"], "free_energy_at_25_C_kJ_per_mol": {"ωB97M-V": 66.2, "PBE0-D3(BJ)": 66.6, "r²SCAN-D4": 61.1, "LC-ωPBE-D3(BJ)": 71.6, "ωB97M-V in C-PCM": 61.8}, "energy_without_thermal_terms_by_ωB97M-V_kJ_per_mol": -18.2, "centre": "Si2", "centre's_charge": 0.92, "centre's_neighbours": [{"atoms": "Si2–Si3", "group": "Si(Ge)(Ge)(Ge), which leaves", "length_ang": 2.342, "bond_order": 0.93, "charge": -0.08}, {"atoms": "Si2–O1", "group": "OH", "length_ang": 1.688, "bond_order": 0.71, "charge": -0.87, "hydrogen_bonds_accepted": 1, "angle_from_the_leaving_atom": 121}, {"atoms": "Si2–F7", "group": "F", "length_ang": 2.307, "bond_order": 0.15, "charge": -0.72, "hydrogen_bonds_accepted": 1, "angle_from_the_leaving_atom": 83}, {"atoms": "Si2–H13", "group": "H", "length_ang": 1.508, "bond_order": 0.86, "charge": -0.23, "angle_from_the_leaving_atom": 101}, {"atoms": "Si2–H14", "group": "H", "length_ang": 1.484, "bond_order": 0.9, "charge": -0.17, "angle_from_the_leaving_atom": 114}]}, {"point": "intermediate 1", "what": "an adduct", "molecules": "Ge₃Si₂H₁₂OF⁻ + HF + 3 H₂O", "free_energy_at_25_C_kJ_per_mol": {"ωB97M-V": 39.5, "PBE0-D3(BJ)": 46.0, "r²SCAN-D4": 39.0, "LC-ωPBE-D3(BJ)": 45.9, "ωB97M-V in C-PCM": 32.0}, "energy_without_thermal_terms_by_ωB97M-V_kJ_per_mol": -42.1, "centre": "Si2", "centre's_charge": 0.95, "centre's_neighbours": [{"atoms": "Si2–Si3", "group": "Si(Ge)(Ge)(Ge), which leaves", "length_ang": 2.369, "bond_order": 0.9, "charge": -0.09}, {"atoms": "Si2–O1", "group": "OH", "length_ang": 1.83, "bond_order": 0.49, "charge": -0.84, "hydrogen_bonds_accepted": 1, "angle_from_the_leaving_atom": 95}, {"atoms": "Si2–F7", "group": "F", "length_ang": 1.836, "bond_order": 0.37, "charge": -0.66, "hydrogen_bonds_accepted": 1, "angle_from_the_leaving_atom": 89}, {"atoms": "Si2–H13", "group": "H", "length_ang": 1.485, "bond_order": 0.9, "charge": -0.19, "angle_from_the_leaving_atom": 123}, {"atoms": "Si2–H14", "group": "H", "length_ang": 1.486, "bond_order": 0.9, "charge": -0.19, "angle_from_the_leaving_atom": 116}]}, {"point": "saddle 2", "what": "Between the two ends of its descents, Si2–Si3 breaks.", "unstable_mode_per_cm": "42i", "that_mode_mostly_changes": ["Si2–Si3"], "free_energy_at_25_C_kJ_per_mol": {"ωB97M-V": 45.4, "PBE0-D3(BJ)": 49.0, "r²SCAN-D4": 44.5, "LC-ωPBE-D3(BJ)": 75.4, "ωB97M-V in C-PCM": 35.3}, "energy_without_thermal_terms_by_ωB97M-V_kJ_per_mol": -33.5, "centre": "Si2", "centre's_charge": 1.36, "centre's_neighbours": [{"atoms": "Si2–Si3", "group": "Si(Ge)(Ge)(Ge), which leaves", "length_ang": 3.146, "bond_order": 0.23, "charge": -0.33}, {"atoms": "Si2–O1", "group": "OH", "length_ang": 1.647, "bond_order": 0.75, "charge": -0.91, "hydrogen_bonds_accepted": 1, "angle_from_the_leaving_atom": 88}, {"atoms": "Si2–F7", "group": "F", "length_ang": 1.655, "bond_order": 0.55, "charge": -0.62, "hydrogen_bonds_accepted": 0, "angle_from_the_leaving_atom": 170}, {"atoms": "Si2–H13", "group": "H", "length_ang": 1.471, "bond_order": 0.88, "charge": -0.19, "angle_from_the_leaving_atom": 80}, {"atoms": "Si2–H14", "group": "H", "length_ang": 1.472, "bond_order": 0.86, "charge": -0.2, "angle_from_the_leaving_atom": 70}], "other_imaginary_modes_counted_as_real_per_cm": ["11i"]}, {"point": "intermediate 2", "what": "an intermediate with the bond broken and a new group on the centre", "molecules": "Ge₃SiH₉⁻ + SiH₃OF + HF + 3 H₂O", "free_energy_at_25_C_kJ_per_mol": {"ωB97M-V": 34.5, "PBE0-D3(BJ)": 39.3, "r²SCAN-D4": 31.4, "LC-ωPBE-D3(BJ)": 65.6, "ωB97M-V in C-PCM": 21.2}, "energy_without_thermal_terms_by_ωB97M-V_kJ_per_mol": -42.7, "centre": "Si2", "centre's_charge": 1.44, "centre's_neighbours": [{"atoms": "Si2–Si3", "group": "Si(Ge)(Ge)(Ge), which leaves", "length_ang": 4.773, "bond_order": 0, "charge": -0.37}, {"atoms": "Si2–O1", "group": "OH", "length_ang": 1.628, "bond_order": 0.8, "charge": -0.91, "hydrogen_bonds_accepted": 1, "angle_from_the_leaving_atom": 61}, {"atoms": "Si2–F8", "group": "F", "length_ang": 1.631, "bond_order": 0.6, "charge": -0.6, "hydrogen_bonds_accepted": 0, "angle_from_the_leaving_atom": 145}, {"atoms": "Si2–H13", "group": "H", "length_ang": 1.471, "bond_order": 0.89, "charge": -0.19, "angle_from_the_leaving_atom": 109}, {"atoms": "Si2–H14", "group": "H", "length_ang": 1.473, "bond_order": 0.87, "charge": -0.2, "angle_from_the_leaving_atom": 58}]}, {"point": "saddle 3", "what": "Between the two ends of its descents, H30 moves from O11 to Si3.", "unstable_mode_per_cm": "815i", "that_mode_mostly_changes": ["O11–H30", "Si3–H30"], "free_energy_at_25_C_kJ_per_mol": {"ωB97M-V": 43.8, "PBE0-D3(BJ)": 44.5, "r²SCAN-D4": 27.6, "LC-ωPBE-D3(BJ)": 64.9, "ωB97M-V in C-PCM": 34.1}, "energy_without_thermal_terms_by_ωB97M-V_kJ_per_mol": -27.0, "centre": "Si2", "centre's_charge": 1.43, "centre's_neighbours": [{"atoms": "Si2–Si3", "group": "Si(Ge)(Ge)(Ge), which leaves", "length_ang": 4.347, "bond_order": 0, "charge": -0.24}, {"atoms": "Si2–O1", "group": "OH", "length_ang": 1.62, "bond_order": 0.84, "charge": -0.94, "hydrogen_bonds_accepted": 0, "angle_from_the_leaving_atom": 76}, {"atoms": "Si2–F7", "group": "F", "length_ang": 1.638, "bond_order": 0.59, "charge": -0.59, "hydrogen_bonds_accepted": 0, "angle_from_the_leaving_atom": 138}, {"atoms": "Si2–H13", "group": "H", "length_ang": 1.475, "bond_order": 0.86, "charge": -0.21, "angle_from_the_leaving_atom": 43}, {"atoms": "Si2–H14", "group": "H", "length_ang": 1.473, "bond_order": 0.89, "charge": -0.18, "angle_from_the_leaving_atom": 111}], "other_changing_bonds": [{"atoms": "Si3–H30", "length_ang": 1.88, "bond_order": 0.48}, {"atoms": "O11–H30", "length_ang": 1.202, "bond_order": 0.43}]}, {"point": "the products' complex", "molecules": "SiH₃OF₂⁻ + Ge₃SiH₁₀ + 3 H₂O", "free_energy_at_25_C_kJ_per_mol": {"ωB97M-V": -84.9, "PBE0-D3(BJ)": -57.6, "r²SCAN-D4": -74.8, "LC-ωPBE-D3(BJ)": -63.5, "ωB97M-V in C-PCM": -81.4}, "energy_without_thermal_terms_by_ωB97M-V_kJ_per_mol": -164.7, "centre": "Si2", "centre's_charge": 1.45, "centre's_neighbours": [{"atoms": "Si2–Si3", "group": "SiH(Ge)(Ge)(Ge), which leaves", "length_ang": 5.343, "bond_order": 0, "charge": 0.13}, {"atoms": "Si2–O1", "group": "OH", "length_ang": 1.694, "bond_order": 0.67, "charge": -0.87, "hydrogen_bonds_accepted": 1}, {"atoms": "Si2–F7", "group": "F", "length_ang": 1.766, "bond_order": 0.43, "charge": -0.65, "hydrogen_bonds_accepted": 1}, {"atoms": "Si2–F8", "group": "F", "length_ang": 1.749, "bond_order": 0.46, "charge": -0.69, "hydrogen_bonds_accepted": 0}, {"atoms": "Si2–H13", "group": "H", "length_ang": 1.484, "bond_order": 0.84, "charge": -0.26}, {"atoms": "Si2–H14", "group": "H", "length_ang": 1.486, "bond_order": 0.85, "charge": -0.25}]}], "barrier": {"at_25_C_kJ_per_mol": {"ωB97M-V": 66.2, "PBE0-D3(BJ)": 66.6, "r²SCAN-D4": 61.1, "LC-ωPBE-D3(BJ)": 75.4, "ωB97M-V in C-PCM": 61.8}, "range_over_the_methods_kJ_per_mol": 14.3, "that_range_as_percent_of_ωB97M-V's_barrier": 22, "by_ωB97M-V_it_runs": "from the separate reactants to saddle 1", "its_parts_by_ωB97M-V_kJ_per_mol": {"energy_in_a_vacuum": -87.4, "the_continuum": 69.2, "zero_point_energy": 15.6, "thermal_enthalpy": -7.9, "minus_T_times_entropy": 76.7}, "the_same_rise_by_the_structures'_B3LYP-D4_kJ_per_mol": 74.1}, "rates": [{"celsius": 25, "barrier_by_ωB97M-V_kJ_per_mol": 66.2, "log10_of_the_rate_per_second_with_1_mol_per_L_of_etchant": {"ωB97M-V": 1.2, "PBE0-D3(BJ)": 1.1, "r²SCAN-D4": 2.1, "LC-ωPBE-D3(BJ)": -0.4, "ωB97M-V in C-PCM": 2.0}, "log10_of_the_dilute_rate_constant_from_the_separate_reactants_by_ωB97M-V_L_per_mol_s": 1.2}, {"celsius": 80, "barrier_by_ωB97M-V_kJ_per_mol": 79.6, "log10_of_the_rate_per_second_with_1_mol_per_L_of_etchant": {"ωB97M-V": 1.1, "PBE0-D3(BJ)": 1.0, "r²SCAN-D4": 1.8, "LC-ωPBE-D3(BJ)": -0.2, "ωB97M-V in C-PCM": 1.7}}], "net_reaction": {"about": "That bond's reaction with the neutral reagent, between separate molecules in the continuum with no explicit water, each at 1 mol/L but for water, which is pure. Against eight measured equilibria, ωB97M-V's net reactions are 28 kJ/mol (109%) too favourable for the four in which HF replaces a borate's OH, and 6 (47%) off on average for the rest. Against the NBS tables (Wagman et al., J. Phys. Chem. Ref. Data 11, Suppl. 2, 1982), ωB97M-V in SMD hydrates a lone HF 14 kJ/mol (43%) too weakly, and a water 4 kJ/mol (16%) too strongly, which by itself makes the side with HF too high.", "smiles": "F + O[SiH2][Si]([GeH3])([GeH3])[GeH3] >> O[SiH2]F + [GeH3][SiH]([GeH3])[GeH3]", "free_energy_at_25_C_kJ_per_mol": {"ωB97M-V": -137.2, "PBE0-D3(BJ)": -113.2, "r²SCAN-D4": -131.1, "LC-ωPBE-D3(BJ)": -120.0, "CCSD(T)": -132.4, "ωB97M-V in C-PCM": -139.7}, "energy_without_thermal_terms_by_ωB97M-V_kJ_per_mol": -127.7}, "other_saddles_or_held_points": {"about": "These are the structures' own B3LYP-D4 energies, with no thermal terms, above the reactants' complex. None is on the paths above.", "list": [{"between": ["the products' complex", "an intermediate with the bond broken and a new group on the centre"], "is_a_saddle": true, "energy_kJ_per_mol": 29.0, "changing_bonds_ang": ["Si–H 1.92", "O–H 1.17"]}, {"between": ["an intermediate with the bond broken and a new group on the centre", "an intermediate with the bond broken and a new group on the centre"], "is_a_saddle": true, "energy_kJ_per_mol": 31.8, "changing_bonds_ang": ["O–H 1.20", "O–H 1.22"]}, {"between": ["the products' complex", "an intermediate with the bond broken and a new group on the centre"], "is_a_saddle": true, "energy_kJ_per_mol": 36.2, "changing_bonds_ang": ["O–H 1.27", "Si–H 1.82"]}, {"between": ["an intermediate with the bond broken and a new group on the centre", "an adduct"], "is_a_saddle": true, "energy_kJ_per_mol": 44.4, "changing_bonds_ang": ["Si–Si 3.17"]}, {"between": ["an adduct", "an adduct"], "is_a_saddle": true, "energy_kJ_per_mol": 46.3, "changing_bonds_ang": ["Si–F 2.22"]}, {"between": ["the reactants' complex", "an adduct"], "is_a_saddle": false, "energy_kJ_per_mol": 64.5, "changing_bonds_ang": ["Si–F 3.27"]}]}, "starts_in_the_search": 9170, "series": ["SiH₂(OH) bound to a larger piece of Si or SiGe, in which what changes is the group that leaves", "SiH₂(OH)–Si(GeH₃)₃ with each etchant"], "structures_ang": {"the separate cluster": ["O 2.427 1.069 -1.700", "Si 0.762 0.986 -1.816", "Si -0.188 -0.009 0.078", "Ge -2.569 -0.072 -0.149", "Ge 0.663 -2.236 0.282", "Ge 0.410 1.251 2.021", "H 2.909 0.254 -1.489", "H 0.333 2.397 -1.973", "H 0.366 0.236 -3.041", "H -3.146 1.354 -0.273", "H -2.982 -0.871 -1.404", "H -3.207 -0.745 1.084", "H 2.204 -2.222 0.387", "H 0.101 -2.924 1.544", "H 0.274 -3.086 -0.947", "H 1.944 1.315 2.180", "H -0.124 2.696 1.922", "H -0.178 0.606 3.294"], "the reactants' complex": ["O -0.206 -0.259 1.839", "Si 0.718 -1.527 1.303", "Si 1.165 -1.431 -0.994", "Ge 2.496 -3.337 -1.566", "Ge 2.407 0.542 -1.526", "Ge -0.858 -1.525 -2.267", "F -1.712 3.254 3.269", "F -3.437 1.825 2.818", "O -2.539 0.362 0.761", "O 0.260 2.499 1.590", "O -1.320 2.424 -0.666", "H -1.107 -0.100 1.421", "H 0.055 -2.825 1.618", "H 1.985 -1.459 2.075", "H 2.850 -3.317 -3.069", "H 3.815 -3.355 -0.764", "H 1.739 -4.651 -1.272", "H 2.763 0.568 -3.028", "H 3.727 0.574 -0.725", "H 1.615 1.823 -1.199", "H -1.649 -0.206 -2.193", "H -1.765 -2.664 -1.752", "H -0.538 -1.808 -3.751", "H -2.577 2.547 3.053", "H -2.213 1.065 0.152", "H -2.941 0.864 1.510", "H -0.410 2.819 2.239", "H 0.251 1.525 1.709", "H -1.864 3.226 -0.687", "H -0.709 2.549 0.104"], "saddle 1": ["O 1.819 1.318 -1.305", "Si 1.170 -0.085 -1.983", "Si -0.614 -1.206 -0.959", "Ge -0.003 -3.143 0.294", "Ge -2.105 -1.909 -2.698", "Ge -1.920 0.230 0.440", "F 2.337 -0.872 -0.156", "F -0.497 2.921 4.019", "O 0.316 3.290 -0.167", "O 1.693 -0.103 2.182", "O 1.166 2.528 2.314", "H 2.368 1.057 -0.544", "H 0.467 0.579 -3.140", "H 2.140 -0.978 -2.663", "H 1.106 -3.945 -0.422", "H -1.215 -4.092 0.463", "H 0.499 -2.794 1.711", "H -3.292 -2.718 -2.127", "H -1.393 -2.810 -3.734", "H -2.693 -0.704 -3.468", "H -2.265 1.553 -0.281", "H -3.259 -0.456 0.801", "H -1.206 0.580 1.760", "H 0.197 2.746 3.289", "H 0.805 2.593 -0.670", "H -0.620 3.059 -0.272", "H 1.939 -0.425 1.259", "H 0.877 -0.580 2.397", "H 1.354 1.550 2.232", "H 0.827 2.816 1.427"], "intermediate 1": ["O -2.540 0.044 0.117", "Si -1.332 -1.027 -0.744", "Si 0.371 0.618 -0.801", "Ge 2.637 -0.151 -0.846", "Ge 0.105 1.787 -2.876", "Ge 0.288 2.318 0.882", "F -0.190 -2.185 -1.596", "F -3.547 1.986 -0.785", "O 0.684 -1.517 2.521", "O 1.234 -3.257 0.422", "O -1.672 -0.091 2.756", "H -2.319 0.132 1.074", "H -1.440 -2.038 0.338", "H -2.223 -1.082 -1.932", "H 3.110 -0.688 0.524", "H 3.589 1.011 -1.221", "H 2.861 -1.271 -1.886", "H -1.275 2.474 -2.982", "H 1.179 2.885 -3.062", "H 0.226 0.823 -4.081", "H -1.129 2.900 1.077", "H 1.214 3.497 0.494", "H 0.772 1.807 2.257", "H -3.075 1.120 -0.373", "H 0.887 -2.019 3.324", "H 0.865 -2.141 1.776", "H 2.177 -3.183 0.213", "H 0.771 -2.911 -0.376", "H -1.394 0.765 3.115", "H -0.835 -0.609 2.668"], "saddle 2": ["O -1.518 1.396 -1.538", "Si -0.195 2.367 -1.678", "Si 1.062 0.772 0.725", "Ge 0.842 0.259 3.077", "Ge 3.382 1.438 0.787", "Ge 1.461 -1.504 0.012", "F -0.586 3.186 -3.062", "F -3.733 -1.733 0.400", "O -2.096 -2.818 -0.970", "O -1.240 -1.062 -2.771", "O -2.593 0.713 0.802", "H -0.279 -1.203 -2.771", "H -0.084 3.454 -0.692", "H 1.040 1.688 -2.103", "H 0.934 1.524 3.981", "H -0.558 -0.345 3.405", "H 1.851 -0.746 3.715", "H 3.971 1.669 -0.637", "H 4.398 0.470 1.468", "H 3.598 2.799 1.514", "H 0.337 -2.489 0.465", "H 2.770 -2.199 0.500", "H 1.502 -1.664 -1.538", "H -3.019 -0.168 0.710", "H -1.789 -2.165 -1.669", "H -1.304 -2.978 -0.426", "H -1.360 -0.174 -2.357", "H -3.024 -2.213 -0.192", "H -1.862 1.136 -0.636", "H -1.909 0.592 1.479"], "intermediate 2": ["O 1.191 -2.054 -0.802", "Si 0.358 -3.153 0.064", "Si -0.704 1.467 0.620", "Ge -2.052 3.005 1.911", "Ge -0.227 0.001 2.480", "Ge -2.585 0.245 -0.281", "F 1.644 1.335 -3.301", "F 0.126 -4.477 -0.859", "O 0.156 -0.883 -2.898", "O 3.243 -0.410 -0.004", "O 2.157 1.818 -1.037", "H 0.782 -1.593 -1.603", "H 1.196 -3.585 1.194", "H -0.996 -2.705 0.433", "H -1.203 3.860 2.898", "H -3.181 2.399 2.802", "H -2.787 4.052 1.023", "H -1.439 -0.647 3.217", "H 0.680 -1.209 2.110", "H 0.573 0.722 3.607", "H -3.564 1.175 -1.060", "H -2.202 -0.846 -1.328", "H -3.493 -0.516 0.732", "H 1.887 1.564 -2.282", "H 0.654 -0.055 -3.092", "H -0.731 -0.593 -2.624", "H 2.557 -1.069 -0.268", "H 4.056 -0.701 -0.443", "H 1.278 1.835 -0.553", "H 2.626 1.020 -0.659"], "saddle 3": ["O 2.201 -1.628 0.588", "Si 0.850 -2.518 0.666", "Si -0.622 1.572 0.692", "Ge -2.866 0.732 0.904", "Ge 0.308 0.822 2.779", "Ge -0.980 3.898 1.196", "F 0.972 -3.771 -0.382", "F 2.756 -0.490 -1.588", "O 1.739 -2.461 -3.053", "O -0.690 -1.192 -2.996", "O 0.695 0.862 -2.001", "H 2.441 -1.139 -0.269", "H -0.364 -1.797 0.239", "H 0.750 -3.127 2.003", "H -3.581 1.083 2.240", "H -2.933 -0.816 0.794", "H -3.802 1.265 -0.215", "H 0.217 -0.718 2.955", "H -0.390 1.414 4.035", "H 1.814 1.166 2.935", "H -1.762 4.166 2.513", "H 0.350 4.688 1.339", "H -1.778 4.632 0.084", "H 1.572 0.363 -1.818", "H 1.695 -3.216 -2.445", "H 2.204 -1.751 -2.539", "H -1.223 -1.583 -2.286", "H 0.123 -1.758 -3.048", "H 0.089 0.158 -2.384", "H 0.217 1.142 -0.935"], "the products' complex": ["O 1.116 -1.738 0.967", "Si 2.003 -2.770 -0.041", "Si -0.232 2.060 0.428", "Ge -1.120 4.268 0.198", "Ge -0.119 1.045 -1.731", "Ge 1.937 2.192 1.424", "F 0.564 -3.783 -0.191", "F 3.421 -1.759 0.108", "O -1.501 -1.643 1.615", "O -2.951 -1.397 -0.680", "O -1.398 -3.297 -2.046", "H -1.588 -0.843 2.155", "H 1.986 -2.552 -1.509", "H 2.727 -3.910 0.578", "H -0.204 5.116 -0.709", "H -2.527 4.240 -0.437", "H -1.225 4.976 1.567", "H 0.509 -0.358 -1.693", "H -1.532 0.929 -2.345", "H 0.729 1.934 -2.666", "H 2.493 0.799 1.791", "H 2.931 2.854 0.447", "H 1.901 3.036 2.717", "H 1.617 -0.963 1.264", "H -2.429 -1.420 0.163", "H -0.538 -1.681 1.374", "H -2.784 -0.520 -1.056", "H -1.130 1.274 1.317", "H -0.688 -3.468 -1.394", "H -1.965 -2.620 -1.614"]}, "run_times": ["search by a learned potential (OrbMol-v2) plus a model of solvation (30 atoms): 871 s on 32 vCPUs (AMD EPYC).", "convergence of saddles, with the descents to their ends, by B3LYP-D4 in C-PCM water, in PySCF, 10 runs (30 atoms): 309 to 1,896 s each on 16 vCPUs (AMD EPYC, Intel Xeon).", "relaxation of the lowest candidates by B3LYP-D4 in C-PCM water, in PySCF, 5 runs (30 atoms): 515 to 1,353 s each on 16 vCPUs (AMD EPYC, Intel Xeon).", "vibrations by B3LYP-D4 in C-PCM water, in PySCF, 7 runs (30 atoms): 1,066 to 1,329 s each on 32 vCPUs (AMD EPYC, Intel Xeon).", "def2-TZVPD single points in PySCF, in four functionals in SMD water, and in ωB97M-V also in C-PCM and a vacuum, 10 runs (30 atoms): 661 to 877 s each on 8 vCPUs (AMD EPYC).", "search by a learned potential (OrbMol-v2) plus a model of solvation, 3 runs (12 to 18 atoms): 29 to 333 s each on 16 vCPUs (AMD EPYC, Intel Xeon).", "relaxation of the lowest candidates by B3LYP-D4 in C-PCM water, in PySCF (18 atoms): 210 s on 8 vCPUs (Intel Xeon).", "vibrations by B3LYP-D4 in C-PCM water, in PySCF, 2 runs (14 to 18 atoms): 179 to 345 s each on 16 vCPUs (AMD EPYC).", "relaxation of the lowest candidates by B3LYP-D4 in C-PCM water, in PySCF, 4 runs (2 to 14 atoms): 12 to 132 s each on 4 vCPUs (AMD EPYC, Intel Xeon).", "vibrations by B3LYP-D4 in C-PCM water, in PySCF, 3 runs (2 to 12 atoms): 7 to 189 s each on 4 vCPUs (AMD EPYC).", "search by a learned potential (OrbMol-v2) plus a model of solvation, 2 runs (2 to 6 atoms): 11 to 99 s each on 4 vCPUs (AMD EPYC).", "def2-TZVPD single points in PySCF, in four functionals in SMD water, and in ωB97M-V also in C-PCM and a vacuum, 5 runs (2 to 18 atoms): 11 to 438 s each on 4 vCPUs (AMD EPYC, Intel Xeon)."]}